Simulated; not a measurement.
{"subject": "Diffusion of Cl in place of Ni, with one Ni vacancy, along the coincidence interface of NiAl(110) with bcc Ta(110)", "series": ["Vacancies, alone or with a guest, diffusing along the coincidence interface of NiAl(110) with bcc Ta(110), in which the moving element changes", "Diffusion of Cl in place of Ni, with one Ni vacancy, along interfaces of NiAl (CsCl type), in which the liner or cap changes"], "method": "Plane-wave PAW r²SCAN, at a cutoff of 480 eV, with no spin–orbit coupling, zero-point energy, tunnelling or entropy. The periodic cell has 132 sites and one defect, 8.6 Å from its images. Its size is fixed, as are the atoms at its second interface, 16.5 Å away through the NiAl and 9.3 Å on the other side. The perfect crystal's cell has 128 sites, and meshes that are about as dense. A learned potential proposed the defect's forms and the hops between them, some of several atoms at once, from 4.5 Å into the NiAl, where heights are negative, to 1.0 Å beyond the interface. The guest wasn't tried on the sites of the Ta or inside that, where it may lie lower. An optimiser of ours then relaxed on r²SCAN's forces the forms that might be lowest, and the forms and saddles of the lowest routes, aiming at 0.03 eV/Å, on 6 k-points and with a Gaussian smearing of 0.25 eV. Those runs had no spin. It passed by those of the host's hops that the potential, corrected by the case's DFT results, put about 0.3 eV or more under their route's top. Hops in which atoms pass from site to site in a ring round the cell, or that take an antisite about half its width from the rest of the defect, were left out. Each relaxed hop was traced from end to end, in steps that move no atom by more than about 1 Å, so a short one may have no points but its ends and its top. No frequencies were calculated. Each energy is a single point on 34 k-points, with a search for lower electronic states, extrapolated from a smearing of 0.15 eV. There the program solves a few k-points and interpolates to the rest, and the search's trials take a coarser mesh. The other methods are such single points on r²SCAN's deciding structures, on 34 k-points, scaled to their own volume of NiAl: PBEsol (390 eV, lengths × 0.9993) and RPBE (390 eV, lengths × 1.0186). Lengths, charges and moments are r²SCAN's. A route is a chain of hops that carries Cl on without end, at least partly along the named direction, and its migration barrier is its highest point over that defect's lowest form. A guest and its vacancy or extra atom travel together, within about half the cell's width, so routes on which they part are left out. Of the host's atoms only Ni was sent from site to site, so forms and routes with antisites weren't sought, though any that turned up count. They could raise or lower the barrier. Each migration barrier counts from the lowest state in its own cell, so where the interface binds the mover it can have a higher one than the crystal and still carry more.", "known_errors": "In random cases without a gap, a second search, twice as hard and on another potential, changed the easiest direction's value by 0.03 eV on average (2% of the mean value), and by over 0.1 eV in 4 of 32, and the other direction's by 0.02 eV on average (1% of the mean value), and by over 0.1 eV in 3 of 32. In tests, mostly of metals' grain boundaries, a new search in a cell of about twice the area changed the easiest direction's value by 0.15 eV on average (8% of the mean value), and by over 0.1 eV in 7 of 12, and the other direction's by 0.13 eV on average (6% of the mean value), and by over 0.1 eV in 3 of 11. One ordered boundary or interface at 0 K isn't a real one, which is more disordered and has many routes. ", "lab_check": "This sort missed its lab check, of activation energies along wires' interfaces. Differences between liners or caps were off by 0.39 eV, or 128% of their measured size. Real liners and caps are often amorphous, and ours are crystals.", "clean_interface": {"method": "r²SCAN", "surface_cells_of_wire_and_partner": [2, 3], "angle_between_their_shortest_lattice_vectors_deg": 0.0, "wire_strain_percent": 0, "partner_principal_strains_percent": [0.1, 0.1], "wire_thickness_A": 16.5, "partner_thickness_A": 9.3, "wire_atoms_in_a_full_layer": 12, "wire_atoms_added_at_the_interface": 12, "wires_outer_layers": [{"atoms": 12, "spacing_from_the_partners_first_layer_A": 2.31}], "pairs_across_the_interface": {"Al-Ta": {"shortest_A": 2.77, "within_3.49_A": {"pairs_per_nm2": 25.9, "mean_A": 2.9}}, "Ni-Ta": {"shortest_A": 2.67, "within_3.53_A": {"pairs_per_nm2": 25.9, "mean_A": 2.96}}}, "work_of_separation_J_m2": 3.84, "parted_face": "The faces keep the interface's own arrangement or number of atoms, so they aren't both perfect.", "work_of_adhesion_against_a_perfect_face_J_m2": 3.85, "work_of_parting_one_layer_within_the_wire_J_m2": 3.53, "found_by": "learned potentials' searches over translations and the number of the wire's formula units, with the lowest forms relaxed in r²SCAN. The orientation and termination were chosen, and the interface was kept sharp."}, "doubts": ["Some of these results are doubtful; see the notes after them."], "in_the_perfect_crystal": [{"defect": "Cl in place of Ni, with one Ni vacancy", "searched": {"PET-MAD": {"starts": 20, "forms": 4, "paths": 14}, "r²SCAN": {"forms": 2, "paths": 1}}, "forms": [{"form": "A", "Cl": {"neighbours_A": {"Al": [2.33, 2.33, 2.34, 2.34]}, "next_atom_beyond_those_A": 3.0, "Voronoi_volume_A3": 14.9, "from_the_nearest_Ni_site_A": 0.77, "Bader_charge_e": -1.24}, "emptiest_Ni_site_before_it_was_emptied": {"neighbours_A": {"Al": [2.48, 2.48, 2.48, 2.48, 2.48, 2.48, 2.48, 2.48], "Ni": [2.86, 2.86, 2.86, 2.86, 2.86, 2.86]}, "next_atom_beyond_those_A": 4.05, "Voronoi_volume_A3": 11.7}, "nearest_atom_to_that_site_now_A": 2.09, "Cl_to_that_A": 2.09, "over_the_lowest_form_eV": {"r²SCAN": 0.0}}, {"form": "B", "Cl": {"neighbours_A": {"Al": [2.41, 2.44, 2.58, 2.58, 2.61, 2.61, 2.78, 2.81], "Ni": [2.82, 2.83, 2.95, 3.0, 3.14, 3.15]}, "next_atom_beyond_those_A": 3.77, "Voronoi_volume_A3": 13.3, "from_the_nearest_Ni_site_A": 0.26, "Bader_charge_e": -1.2}, "emptiest_Ni_site_before_it_was_emptied": {"neighbours_A": {"Al": [2.48, 2.48, 2.48, 2.48, 2.48, 2.48, 2.48, 2.48], "Ni": [2.86, 2.86, 2.86, 2.86, 2.86, 2.86]}, "next_atom_beyond_those_A": 4.05, "Voronoi_volume_A3": 11.7}, "nearest_atom_to_that_site_now_A": 2.33, "Cl_to_that_A": 4.31, "over_the_lowest_form_eV": {"r²SCAN": 0.52}}], "main_hops": [{"hop": 1, "between_forms": ["A", "B"], "atoms_that_move_A": [["Ni", 2.96], ["Cl", 0.97]], "Cl_at_the_top": {"neighbours_A": {"Al": [2.29, 2.31]}, "next_atom_beyond_those_A": 2.54, "Voronoi_volume_A3": 13.9}, "top_over_its_two_ends_eV": {"r²SCAN": [3.03, 2.51]}, "top_over_the_lowest_form_eV": {"r²SCAN": 3.03}}], "lowest_route_in_any_direction": {"hops_in_a_repeat": 5, "repeat_A": 2.86, "highest_hop": 1, "migration_barrier_eV": {"r²SCAN": 3.03, "PBEsol": 2.79, "RPBE": 2.58}}}], "at_the_interface": [{"defect": "Cl in place of Ni, with one Ni vacancy", "searched": {"PET-MAD": {"starts": 76, "forms": 101, "paths": 859}, "r²SCAN": {"forms": 48, "paths": 25, "further_tops_looked_at": 33}}, "forms": [{"form": "A", "Cl": {"height_A": -0.26, "neighbours_A": {"Al": [2.44, 2.46, 3.0], "Ta": [2.46, 2.47, 2.64, 2.64]}, "next_atom_beyond_those_A": 3.58, "Voronoi_volume_A3": 16.9, "from_the_nearest_Ni_site_A": 1.67, "Bader_charge_e": -1.19}, "emptiest_Ni_site_before_it_was_emptied": {"height_A": -1.12, "neighbours_A": {"Al": [2.49, 2.49, 2.5, 2.5, 2.53, 2.53], "Ta": [2.7, 2.7], "Ni": [2.86, 2.86, 2.88, 2.89]}, "next_atom_beyond_those_A": 3.82, "Voronoi_volume_A3": 13.4}, "nearest_atom_to_that_site_now_A": 1.67, "Cl_to_that_A": 1.67, "over_the_lowest_form_eV": {"r²SCAN": 0.0}}, {"form": "B", "Cl": {"height_A": -0.34, "neighbours_A": {"Ni": [2.29], "Ta": [2.4, 2.44, 2.59], "Al": [2.61, 2.66]}, "next_atom_beyond_those_A": 2.94, "Voronoi_volume_A3": 15.3, "from_the_nearest_Ni_site_A": 1.22}, "emptiest_Ni_site_before_it_was_emptied": {"height_A": -1.15, "neighbours_A": {"Al": [2.43, 2.43, 2.47, 2.48, 2.5, 2.5], "Ta": [2.67, 2.67], "Ni": [2.86, 2.86, 2.89, 2.89]}, "next_atom_beyond_those_A": 3.51, "Voronoi_volume_A3": 12.7}, "nearest_atom_to_that_site_now_A": 1.98, "Cl_to_that_A": 4.37, "over_the_lowest_form_eV": {"r²SCAN": 0.17}}, {"form": "C", "Cl": {"height_A": -0.32, "neighbours_A": {"Ni": [2.28], "Ta": [2.4, 2.46, 2.59], "Al": [2.61, 2.65]}, "next_atom_beyond_those_A": 2.94, "Voronoi_volume_A3": 15.3, "from_the_nearest_Ni_site_A": 1.27}, "emptiest_Ni_site_before_it_was_emptied": {"height_A": -1.15, "neighbours_A": {"Al": [2.43, 2.43, 2.47, 2.48, 2.5, 2.5], "Ta": [2.67, 2.67], "Ni": [2.86, 2.86, 2.89, 2.89]}, "next_atom_beyond_those_A": 3.51, "Voronoi_volume_A3": 12.7}, "nearest_atom_to_that_site_now_A": 2.0, "Cl_to_that_A": 4.37, "over_the_lowest_form_eV": {"r²SCAN": 0.19}}, {"form": "D", "Cl": {"height_A": -0.33, "neighbours_A": {"Ta": [2.33, 2.45, 2.52], "Al": [2.54, 2.72, 2.83], "Ni": [2.8]}, "next_atom_beyond_those_A": 3.06, "Voronoi_volume_A3": 15.3, "from_the_nearest_Ni_site_A": 1.03, "Bader_charge_e": -1.03}, "emptiest_Ni_site_before_it_was_emptied": {"height_A": -3.19, "neighbours_A": {"Al": [2.45, 2.46, 2.47, 2.48, 2.49, 2.49, 2.49, 2.51], "Ni": [2.84, 2.86, 2.86, 2.88, 2.88, 2.89]}, "next_atom_beyond_those_A": 4.0, "Voronoi_volume_A3": 11.7}, "nearest_atom_to_that_site_now_A": 2.17, "Cl_to_that_A": 4.43, "over_the_lowest_form_eV": {"r²SCAN": 0.29}}, {"form": "E", "Cl": {"height_A": -0.43, "neighbours_A": {"Ni": [2.32], "Ta": [2.45, 2.46, 2.52], "Al": [2.72, 2.86, 2.87]}, "next_atom_beyond_those_A": 3.13, "Voronoi_volume_A3": 16.0, "from_the_nearest_Ni_site_A": 1.19}, "emptiest_Ni_site_before_it_was_emptied": {"height_A": -1.15, "neighbours_A": {"Al": [2.43, 2.43, 2.47, 2.48, 2.5, 2.5], "Ta": [2.67, 2.67], "Ni": [2.86, 2.86, 2.89, 2.89]}, "next_atom_beyond_those_A": 3.51, "Voronoi_volume_A3": 12.7}, "nearest_atom_to_that_site_now_A": 1.14, "Cl_to_that_A": 3.94, "host_atoms_well_off_their_sites": 1, "over_the_lowest_form_eV": {"r²SCAN": 0.3}}, {"form": "F", "Cl": {"height_A": -0.35, "neighbours_A": {"Ta": [2.35, 2.38, 2.53], "Al": [2.54, 2.74, 2.78, 2.85]}, "next_atom_beyond_those_A": 3.09, "Voronoi_volume_A3": 14.9, "from_the_nearest_Ni_site_A": 0.99, "Bader_charge_e": -1.05}, "emptiest_Ni_site_before_it_was_emptied": {"height_A": -3.19, "neighbours_A": {"Al": [2.45, 2.46, 2.47, 2.48, 2.49, 2.49, 2.49, 2.51], "Ni": [2.84, 2.86, 2.86, 2.88, 2.88, 2.89]}, "next_atom_beyond_those_A": 4.0, "Voronoi_volume_A3": 11.7}, "nearest_atom_to_that_site_now_A": 2.05, "Cl_to_that_A": 4.24, "over_the_lowest_form_eV": {"r²SCAN": 0.54}}, {"form": "G", "Cl": {"height_A": -0.68, "neighbours_A": {"Ta": [2.34, 2.51], "Al": [2.44, 2.44, 2.69, 2.84, 2.94]}, "next_atom_beyond_those_A": 3.17, "Voronoi_volume_A3": 15.3, "from_the_nearest_Ni_site_A": 0.61, "Bader_charge_e": -1.15}, "emptiest_Ni_site_before_it_was_emptied": {"height_A": -1.15, "neighbours_A": {"Al": [2.43, 2.43, 2.47, 2.48, 2.5, 2.5], "Ta": [2.67, 2.67], "Ni": [2.86, 2.86, 2.89, 2.89]}, "next_atom_beyond_those_A": 3.51, "Voronoi_volume_A3": 12.7}, "nearest_atom_to_that_site_now_A": 2.27, "Cl_to_that_A": 2.53, "over_the_lowest_form_eV": {"r²SCAN": 0.8}}, {"form": "H", "Cl": {"height_A": -0.3, "neighbours_A": {"Ni": [2.14], "Ta": [2.45, 2.45, 2.64, 2.71], "Al": [2.5, 2.9]}, "next_atom_beyond_those_A": 3.53, "Voronoi_volume_A3": 16.0, "from_the_nearest_Ni_site_A": 1.62}, "antisites": ["Al on Ni, 4.0 Å from the empty site", "Ni on Al, 2.5 Å from the empty site"], "atoms_between_sites": ["Cl"], "element_of_the_empty_site": "Ni", "emptiest_Ni_site_before_it_was_emptied": {"height_A": -1.15, "neighbours_A": {"Al": [2.43, 2.43, 2.47, 2.48, 2.5, 2.5], "Ta": [2.67, 2.67], "Ni": [2.86, 2.86, 2.89, 2.89]}, "next_atom_beyond_those_A": 3.51, "Voronoi_volume_A3": 12.7}, "nearest_atom_to_that_site_now_A": 0.45, "Cl_to_that_A": 4.37, "host_atoms_well_off_their_sites": 2, "over_the_lowest_form_eV": {"r²SCAN": 1.04}}], "main_hops": [{"hop": 1, "between_forms": ["E", "C"], "atoms_that_move_A": [["Cl", 1.95], ["Al", 1.21]], "Cl_at_the_top": {"height_A": -0.56, "neighbours_A": {"Ta": [2.39, 2.39], "Al": [2.57, 2.67, 2.81, 2.86, 2.9], "Ni": [2.84]}, "next_atom_beyond_those_A": 3.09, "Voronoi_volume_A3": 15.4, "Bader_charge_e": -1.01}, "top_over_its_two_ends_eV": {"r²SCAN": [0.25, 0.36]}, "top_over_the_lowest_form_eV": {"r²SCAN": 0.55}}, {"hop": 2, "between_forms": ["B", "H"], "atoms_that_move_A": [["Ni", 2.66], ["Al", 1.55]], "Ni_at_the_top": {"height_A": -1.51, "neighbours_A": {"Cl": [2.06], "Ni": [2.25], "Al": [2.33, 2.36, 2.38]}, "next_atom_beyond_those_A": 2.67, "Voronoi_volume_A3": 13.5, "Bader_charge_e": -1.44}, "top_over_its_two_ends_eV": {"r²SCAN": [2.03, 1.15]}, "top_over_the_lowest_form_eV": {"r²SCAN": 2.19}}, {"hop": 3, "between_forms": ["D", "A"], "atoms_that_move_A": [["Ni", 3.07], ["Cl", 1.02]], "Cl_at_the_top": {"height_A": -0.18, "neighbours_A": {"Al": [2.28, 2.66], "Ta": [2.4, 2.47, 2.54, 2.67]}, "next_atom_beyond_those_A": 2.97, "Voronoi_volume_A3": 15.7}, "top_over_its_two_ends_eV": {"r²SCAN": [2.25, 2.53]}, "top_over_the_lowest_form_eV": {"r²SCAN": 2.53}}, {"hop": 4, "between_forms": ["D", "one that isn't listed"], "atoms_that_move_A": [["Ni", 2.78]], "Ni_at_the_top": {"height_A": -1.94, "neighbours_A": {"Al": [2.17, 2.23, 2.27, 2.46, 2.53]}, "next_atom_beyond_those_A": 2.82, "Voronoi_volume_A3": 14.0}, "top_over_the_lowest_form_eV": {"r²SCAN": 2.57}}, {"hop": 5, "between_forms": ["B", "one that isn't listed"], "atoms_that_move_A": [["Ni", 2.98]], "Ni_at_the_top": {"height_A": -1.65, "neighbours_A": {"Cl": [2.12], "Al": [2.28, 2.3, 2.38, 2.45]}, "next_atom_beyond_those_A": 2.8, "Voronoi_volume_A3": 14.3}, "top_over_the_lowest_form_eV": {"r²SCAN": 2.57}}, {"hop": 6, "between_forms": ["C", "one that isn't listed"], "atoms_that_move_A": [["Ni", 2.97]], "Ni_at_the_top": {"height_A": -1.65, "neighbours_A": {"Cl": [2.12], "Al": [2.28, 2.3, 2.38, 2.46]}, "next_atom_beyond_those_A": 2.78, "Voronoi_volume_A3": 14.3}, "top_over_the_lowest_form_eV": {"r²SCAN": 2.59}}, {"hop": 7, "between_forms": ["F", "G"], "atoms_that_move_A": [["Ni", 2.61]], "Ni_at_the_top": {"height_A": -2.13, "neighbours_A": {"Al": [2.24, 2.26, 2.27]}, "next_atom_beyond_those_A": 2.58, "Voronoi_volume_A3": 13.8, "Bader_charge_e": -1.93}, "top_over_its_two_ends_eV": {"r²SCAN": [2.06, 1.81]}, "top_over_the_lowest_form_eV": {"r²SCAN": 2.6}}], "lowest_route_along_[001]": {"hops_in_a_repeat": 4, "repeat_A": {"[001]": 2.86, "[1-10]": 0.0}, "highest_hop": 2, "migration_barrier_eV": {"r²SCAN": 2.19, "PBEsol": 2.01, "RPBE": 1.85}}, "lowest_route_along_[1-10]": {"highest_hop": 7, "migration_barrier_eV": {"r²SCAN": 2.6, "PBEsol": 2.36, "RPBE": 2.25}}}], "result": {"in the perfect crystal": {"migration_barrier_eV": {"r²SCAN": 3.03, "PBEsol": 2.79, "RPBE": 2.58}}, "along [001]": {"migration_barrier_eV": {"r²SCAN": 2.19, "PBEsol": 2.01, "RPBE": 1.85}}, "along [1-10]": {"migration_barrier_eV": {"r²SCAN": 2.6, "PBEsol": 2.36, "RPBE": 2.25}}, "segregation_energy_eV_negative_if_bound": {"r²SCAN": -1.49, "PBEsol": -1.4, "RPBE": -1.15}, "easiest_top_over_the_lowest_state_in_the_perfect_crystal_eV": {"r²SCAN": 0.7, "PBEsol": 0.61, "RPBE": 0.7}, "easiest_direction_less_the_perfect_crystal_eV": {"r²SCAN": -0.84, "PBEsol": -0.78, "RPBE": -0.74}, "agreement": "The methods agree on the sign. In r²SCAN, PBEsol and RPBE the migration barrier is lower along the interface. They span 0.10 eV, or 12% of the largest.", "with_the_segregation_energy_counted": {"about": "That difference plus the segregation energy is the change in the activation energy of the flux that this defect carries, while it's dilute and in equilibrium with the perfect crystal. A strongly bound one soon fills its sites, and then gains less. Another defect may carry more.", "easiest_direction_less_the_perfect_crystal_eV": {"r²SCAN": -2.33, "PBEsol": -2.19, "RPBE": -1.88}, "agreement": "The methods agree on the sign. In r²SCAN, PBEsol and RPBE that flux has a lower activation energy along the interface. They span 0.45 eV, or 19% of the largest."}, "log10_rates": {"about": "The common logarithm of (kT/h) exp(−E/kT), per second, with that migration barrier as E. The prefactor is assumed, and entropies and correlation are left out, so it may be off by a few powers of ten. It's for a defect that is already there.", "at_100_C": {"easiest direction": {"r²SCAN": -16.7, "PBEsol": -14.3, "RPBE": -12.1, "spread": 4.6}, "perfect crystal": {"r²SCAN": -28.0, "PBEsol": -24.8, "RPBE": -22.0, "spread": 6.0}}, "at_400_C": {"easiest direction": {"r²SCAN": -3.2, "PBEsol": -1.9, "RPBE": -0.7, "spread": 2.5}, "perfect crystal": {"r²SCAN": -9.5, "PBEsol": -7.7, "RPBE": -6.2, "spread": 3.3}}}}, "structures": {"of": "Cl in place of Ni, with one Ni vacancy, at the interface, relaxed in r²SCAN", "cell_A": [[8.5906, 0.0, 0.0], [2.8635, 8.0993, 0.0], [1.9081, 0.719, 25.8135]], "interface_at_z_A": 12.91, "symbols": "Al Al Ta Ta Ta Al Al Ta Ta Ta Al Al Ta Ta Ta Ni Ni Ni Ni Ni Ni Al Al Al Al Al Al Al Al Al Al Al Al Ta Ta Ta Ta Ta Ta Ta Ta Ta Al Al Al Al Al Al Al Al Al Al Al Al Al Al Ta Ta Ta Ta Ta Ta Ta Ta Ta Al Al Al Al Al Al Al Al Al Al Al Al Al Al Ta Ta Ta Ta Ta Ta Ta Ta Ta Al Al Ni Ni Ni Ni Ni Ni Ni Ni Ni Ni Ni Ni Ni Ni Ni Ni Ni Ni Ni Ni Ni Ni Ni Ni Ni Ni Ni Ni Ni Ni Ni Ni Ni Ni Ni Ni Ni Ni Ni Ni Cl", "lowest_form_A": [[3.05, 2.42, 23.39], [3.13, 6.41, 23.39], [1.8, 7.04, 21.04], [4.36, 1.77, 21.04], [3.09, 4.4, 21.1], [5.91, 2.42, 23.39], [5.99, 6.41, 23.39], [4.67, 7.04, 21.04], [7.23, 1.77, 21.04], [5.95, 4.4, 21.1], [8.78, 2.42, 23.39], [8.85, 6.41, 23.39], [7.53, 7.04, 21.04], [10.09, 1.77, 21.04], [8.82, 4.4, 21.1], [4.52, 8.46, 23.33], [4.52, 4.42, 23.36], [7.39, 8.46, 23.33], [7.38, 4.42, 23.36], [10.25, 8.46, 23.33], [10.25, 4.42, 23.36], [3.09, 4.42, 25.4], [3.09, 8.47, 25.38], [1.18, 5.73, 1.6], [1.18, 1.68, 1.6], [1.18, 7.75, 3.62], [1.18, 3.71, 3.62], [1.17, 1.68, 5.65], [1.18, 5.74, 5.65], [1.17, 3.71, 7.67], [1.19, 7.76, 7.67], [1.18, 5.74, 9.7], [1.22, 1.68, 9.73], [2.37, 3.15, 14.08], [1.18, 5.77, 14.03], [2.81, 8.41, 14.06], [4.07, 1.71, 16.45], [3.11, 4.42, 16.41], [2.08, 7.11, 16.42], [3.08, 8.46, 18.74], [2.18, 3.08, 18.7], [4.0, 5.74, 18.71], [1.15, 3.72, 11.7], [1.21, 7.76, 11.7], [5.95, 4.42, 25.4], [5.95, 8.47, 25.38], [4.05, 5.73, 1.6], [4.04, 1.68, 1.6], [4.04, 7.76, 3.62], [4.04, 3.7, 3.63], [4.04, 1.69, 5.64], [4.04, 5.73, 5.65], [4.04, 3.72, 7.64], [4.04, 7.77, 7.67], [4.03, 5.8, 9.68], [4.04, 1.69, 9.64], [5.29, 3.23, 14.14], [4.02, 5.78, 14.02], [5.67, 8.31, 14.15], [6.93, 1.71, 16.38], [5.99, 4.44, 16.45], [4.95, 7.09, 16.46], [5.94, 8.47, 18.76], [5.05, 3.07, 18.71], [6.88, 5.74, 18.71], [3.97, 3.93, 11.64], [4.11, 7.76, 11.7], [8.82, 4.42, 25.4], [8.82, 8.47, 25.38], [6.91, 5.73, 1.6], [6.9, 1.68, 1.6], [6.9, 7.76, 3.62], [6.91, 3.71, 3.62], [6.92, 1.69, 5.65], [6.91, 5.74, 5.65], [6.91, 3.71, 7.67], [6.91, 7.76, 7.64], [6.92, 5.69, 9.68], [6.86, 1.7, 9.73], [8.15, 3.12, 14.05], [6.93, 5.75, 14.02], [8.6, 8.4, 14.09], [9.79, 1.71, 16.38], [8.85, 4.42, 16.41], [7.83, 7.1, 16.42], [8.8, 8.46, 18.74], [7.91, 3.07, 18.7], [9.74, 5.74, 18.71], [6.84, 3.72, 11.7], [6.98, 7.56, 11.65], [4.51, 2.37, 25.4], [4.53, 6.47, 25.4], [2.61, 3.7, 1.61], [2.61, 7.75, 1.6], [2.61, 5.73, 3.63], [2.61, 1.68, 3.63], [2.61, 7.76, 5.64], [2.6, 3.7, 5.64], [2.6, 1.69, 7.66], [2.6, 5.73, 7.67], [2.63, 3.71, 9.66], [2.61, 7.83, 9.71], [2.57, 5.79, 11.76], [7.37, 2.37, 25.4], [7.39, 6.47, 25.4], [5.48, 3.7, 1.61], [5.48, 7.75, 1.6], [5.48, 5.73, 3.62], [5.48, 1.68, 3.63], [5.47, 7.76, 5.64], [5.48, 3.71, 5.64], [5.49, 1.69, 7.66], [5.48, 5.74, 7.69], [5.42, 3.71, 9.68], [5.54, 7.78, 9.69], [5.48, 5.74, 11.75], [10.24, 2.37, 25.4], [10.26, 6.46, 25.4], [8.34, 3.7, 1.6], [8.34, 7.75, 1.6], [8.34, 5.74, 3.63], [8.34, 1.68, 3.62], [8.35, 7.77, 5.63], [8.34, 3.72, 5.65], [8.34, 1.69, 7.69], [8.35, 5.75, 7.67], [8.34, 3.65, 9.7], [8.32, 7.77, 9.66], [8.38, 5.69, 11.76], [8.33, 1.7, 11.76], [4.04, 1.71, 12.64]], "top_of_the_easiest_route_A": [[3.05, 2.42, 23.39], [3.13, 6.41, 23.39], [1.8, 7.04, 21.04], [4.36, 1.77, 21.04], [3.09, 4.4, 21.1], [5.91, 2.42, 23.39], [5.99, 6.41, 23.39], [4.67, 7.04, 21.04], [7.23, 1.77, 21.04], [5.95, 4.4, 21.1], [8.78, 2.42, 23.39], [8.85, 6.41, 23.39], [7.53, 7.04, 21.04], [10.09, 1.77, 21.04], [8.82, 4.4, 21.1], [4.52, 8.46, 23.33], [4.52, 4.42, 23.36], [7.39, 8.46, 23.33], [7.38, 4.42, 23.36], [10.25, 8.46, 23.33], [10.25, 4.42, 23.36], [3.08, 4.44, 25.4], [3.08, 8.49, 25.37], [1.17, 5.78, 1.59], [1.17, 1.73, 1.59], [1.16, 7.83, 3.6], [1.17, 3.78, 3.62], [1.16, 1.79, 5.62], [1.15, 5.83, 5.62], [1.13, 3.85, 7.64], [1.11, 7.88, 7.59], [1.1, 5.91, 9.65], [1.15, 1.88, 9.57], [2.25, 3.12, 14.17], [1.23, 5.78, 14.03], [3.01, 8.31, 14.03], [4.11, 1.67, 16.45], [3.13, 4.39, 16.45], [2.13, 7.08, 16.42], [3.1, 8.45, 18.76], [2.19, 3.06, 18.72], [4.03, 5.72, 18.72], [1.1, 4.05, 11.73], [1.1, 8.06, 11.64], [5.94, 4.44, 25.39], [5.94, 8.49, 25.37], [4.03, 5.78, 1.59], [4.03, 1.73, 1.59], [4.03, 7.83, 3.6], [4.02, 3.78, 3.62], [4.03, 1.8, 5.64], [4.02, 5.84, 5.63], [4.02, 3.84, 7.66], [4.03, 7.88, 7.6], [4.1, 5.86, 9.59], [3.97, 1.86, 9.72], [5.17, 3.02, 14.08], [4.12, 5.65, 14.14], [5.95, 8.27, 14.27], [6.96, 1.67, 16.4], [6.01, 4.36, 16.42], [5.0, 7.05, 16.49], [5.97, 8.44, 18.78], [5.05, 3.06, 18.72], [6.9, 5.71, 18.72], [3.96, 3.9, 11.72], [2.9, 6.33, 11.83], [8.81, 4.44, 25.4], [8.81, 8.49, 25.37], [6.9, 5.77, 1.59], [6.89, 1.73, 1.59], [6.89, 7.83, 3.59], [6.88, 3.78, 3.61], [6.87, 1.78, 5.62], [6.89, 5.83, 5.61], [6.88, 3.83, 7.67], [6.87, 7.9, 7.64], [6.86, 5.92, 9.71], [6.97, 1.84, 9.72], [7.96, 3.0, 14.04], [6.98, 5.7, 14.03], [8.71, 8.4, 14.11], [9.8, 1.67, 16.43], [8.86, 4.38, 16.38], [7.88, 7.06, 16.44], [8.84, 8.45, 18.76], [7.92, 3.06, 18.7], [9.75, 5.72, 18.7], [6.77, 4.01, 11.73], [6.97, 7.95, 11.72], [4.5, 2.39, 25.39], [4.52, 6.49, 25.39], [2.6, 3.75, 1.6], [2.6, 7.8, 1.59], [2.6, 5.81, 3.61], [2.6, 1.75, 3.61], [2.59, 7.86, 5.6], [2.59, 3.82, 5.66], [2.6, 1.82, 7.65], [2.56, 5.86, 7.66], [2.55, 3.9, 9.69], [2.55, 7.78, 9.48], [7.37, 2.39, 25.39], [7.39, 6.49, 25.39], [5.46, 3.75, 1.6], [5.46, 7.8, 1.58], [5.45, 5.81, 3.6], [5.45, 1.75, 3.61], [5.47, 7.87, 5.6], [5.46, 3.82, 5.65], [5.45, 1.81, 7.69], [5.5, 5.86, 7.62], [5.47, 3.79, 9.7], [5.43, 7.93, 9.64], [5.39, 6.08, 11.79], [5.46, 1.91, 11.73], [10.23, 2.39, 25.39], [10.25, 6.48, 25.39], [8.33, 3.76, 1.6], [8.33, 7.8, 1.58], [8.32, 5.8, 3.6], [8.32, 1.76, 3.61], [8.3, 7.85, 5.6], [8.3, 3.8, 5.62], [8.29, 1.8, 7.62], [8.27, 5.86, 7.64], [8.32, 3.89, 9.71], [8.29, 7.99, 9.66], [8.33, 6.0, 11.73], [9.08, 0.53, 11.4], [1.96, 1.38, 12.57]]}, "notes_on_the_results": {"doubts": ["For Cl in place of Ni, with one Ni vacancy, at the interface: at its highest point along [1-10] the two sides have sheared by 0.4 Å, which one defect couldn't do to a wide interface, so that barrier may depend on the cell's width.", "For Cl in place of Ni, with one Ni vacancy, at the interface: its route along [001] passes a form with an atom on another element's site, and such routes weren't sought systematically.", "For Cl in place of Ni, with one Ni vacancy, at the interface: its route along [1-10] passes a form with an atom on another element's site, and such routes weren't sought systematically.", "At the interface a lone Ni vacancy's lowest route passes through antisites in r²SCAN. Those weren't sought systematically beside the guest, so the guest's barrier may be too high, and its values don't compare with that vacancy's."]}, "run_times": ["search for forms and paths on the learned potential PET-MAD (131 atoms): 3,012 s on 16 vCPUs (Intel Xeon).", "r²SCAN relaxations of forms, paths and saddles in the DFT code, 18 runs (131 atoms): 27 to 431 s each on one H100.", "force constants on the learned potential PET-MAD, from which DFT's optimiser starts, 15 runs (131 atoms): 28 to 287 s each on 8 vCPUs (AMD EPYC, Intel Xeon).", "search for forms and paths on the learned potential PET-MAD, 13 runs (127 to 131 atoms): 4 to 1,882 s each on 8 vCPUs (AMD EPYC, Intel Xeon).", "r²SCAN single point, with a search for lower electronic states, in the DFT code, 18 runs (127 to 131 atoms): 33 to 62 s each on one H100.", "PBEsol stresses of the perfect crystal, for its lattice, in the DFT code (2 atoms): 5 s on 16 vCPUs (AMD EPYC).", "PBEsol single point, with a search for lower electronic states, in the DFT code, 4 runs (131 atoms): 23 to 29 s each on one H100.", "RPBE stresses of the perfect crystal, for its lattice, in the DFT code (2 atoms): 7 s on 16 vCPUs (AMD EPYC).", "RPBE single point, with a search for lower electronic states, in the DFT code, 4 runs (131 atoms): 24 to 26 s each on one H100.", "r²SCAN single point, with a search for lower electronic states, in the DFT code, 2 runs (128 to 132 atoms): 32 to 48 s each on one H200.", "PBEsol single point, with a search for lower electronic states, in the DFT code, 3 runs (127 to 132 atoms): 138 to 786 s each on 16 vCPUs (AMD EPYC, Intel Xeon).", "RPBE single point, with a search for lower electronic states, in the DFT code, 3 runs (127 to 132 atoms): 76 to 1,165 s each on 16 vCPUs (AMD EPYC, Intel Xeon).", "r²SCAN relaxations of forms, paths and saddles in the DFT code, 3 runs (127 atoms): 383 to 468 s each on 8 vCPUs (AMD EPYC).", "PBEsol single point, with a search for lower electronic states, in the DFT code (128 atoms): 17 s on one H200.", "RPBE single point, with a search for lower electronic states, in the DFT code (128 atoms): 20 s on one H200."]}